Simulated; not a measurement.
{"formula": "U3Fe4Ge4", "space_group": "Immm", "property": "surface energy and work function", "of": {"face": "(1 2 1)", "termination": "Fe, with Ge at 0.21 Å beneath it as cut"}, "method": {"name": "r²SCAN on a slab", "program": "dft"}, "notes": ["The cut breaks 15.7 U–Ge (2.93 to 3.44 Å), 7.9 Fe–Ge (2.53 to 2.60 Å), 7.9 U–Fe (2.97 to 2.99 Å), 5.2 U–U (3.77 Å), 2.6 Fe–Fe (2.44 Å) and 1.3 Ge–Ge (2.50 Å) bonds per nm², for the two new faces together.", "The slab is bare and stoichiometric. A learned potential (PET-OMat) chose its cut and starting positions, from which r²SCAN relaxed it, with its middle held.", "The values leave out spin–orbit coupling.", "The remaining notes are on the crystal's structure and ground state.", "r²SCAN puts the magnetic metals Cr, Fe and Co too low in energy beside many of their compounds, so one that has been made can seem unstable, most of all where that element is among its competing phases.", "A partly filled 5f shell has several states in r²SCAN, and a calculation can end in one that is up to 0.1 eV per atom above the lowest, with another gap and another ranking of the magnetic orders. In our tests, r²SCAN's volumes for metals with moments on uranium ran from 4% too small to 7% too large.", "DFT can miss strong correlation in the 5f bands of uranium, so the real states at the Fermi level may be quite different.", "r²SCAN can give a metal moments that are too large, or that the real one lacks, and can choose the wrong order."], "caution": "Some of these results are doubtful; see the notes after them.", "values": {"surface_energy_J_per_m2": null, "work_function_eV": null}, "structure": {"cell": {"a": 4.266, "b": 6.52, "c": 13.974}, "sites": [["U", "2a", 0, 0, 0], ["U", "4j", 0.5, 0, 0.3643], ["Fe", "8l", 0, 0.3129, 0.3294], ["Ge", "4h", 0, 0.192, 0.5], ["Ge", "4i", 0, 0, 0.2146]], "relaxed_in": "r²SCAN", "starting_structure": "a calculated one from the Materials Project", "slab": {"atoms": 55, "thickness_A": 12.7, "surface_cell": {"a": 8.0, "b": 10.02, "gamma": 107.8}}}, "ground_state": {"method": "r²SCAN", "program": "dft", "energy_above_hull_meV_per_atom": 8, "magnetic_order": "ferrimagnetic"}, "notes_on_the_results": {"notes": ["Those differ slightly, which adds to the error of any difference between the runs, and can by itself fail a check.", "The slab, or the cell that it's set against, may not have kept the crystal's state of spins and orbitals. So its figures are unreliable, and none is given as a value.", "The remaining notes are on the crystal's structure and ground state.", "The ground state's moments on uranium are the spins alone, without the orbital moments that spin–orbit coupling brings. The real moments on uranium, and their order, may be quite different, and in many such metals they vanish."], "on_the_method": {"known_error": "None applies, since it gives no value."}}, "run_times": {"this_property": ["The learned potential PET-OMat, first guess at the structure, which DFT may not use (11 atoms): 8 s on 4 vCPUs (Intel Xeon).", "The learned potential PET-OMat, screening and relaxations of candidate slabs, 3 runs (at most 96 atoms): from 98 s (1 face) to 7.0 min (13 faces) on 16 vCPUs (Intel Xeon), summing to 11 min.", "r²SCAN relaxation in a fixed cell, 3 runs (spin-polarised, cell with vacuum): from 1.9 min (22 atoms, 54 k-points, 6 steps) to 15 min (55 atoms, 20 k-points, 12 steps) on 16 vCPUs (AMD EPYC), summing to 20 min.", "r²SCAN single point, 8 runs (spin-polarised): from 90 s (22 atoms, 117 k-points, cell with vacuum) to 18 min (55 atoms, 42 k-points, cell with vacuum) on 16 vCPUs, summing to 58 min.", "r²SCAN relaxation in a fixed cell (55 atoms, 18 k-points, spin-polarised, cell with vacuum, 12 steps): 2.1 h on 16 vCPUs (AMD EPYC).", "Together these used 57 vCPU-hours.", "These runs were for 4 cuts of its faces together."]}}